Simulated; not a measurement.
{"formula": "ScN", "space_group": "Fm-3m", "property": "Seebeck coefficient against doping and temperature", "of": {"carriers": "holes"}, "method": {"name": "Boltzmann equation at a constant relaxation time, on HSE06's bands with spin–orbit coupling, as our own script fitted them to its levels and r²SCAN's", "program": "The DFT code and BoltzTraP2 26.3.1", "known_error": "In our tests on 16 doped crystals with gaps under 1 eV in r²SCAN, it missed 66 measured coefficients by 20 μV/K in the median, and nine in ten by under 70."}, "notes": ["BoltzTraP2 interpolated the bands from 179 k-points that symmetry leaves distinct, and misses further points near the edges by about 1 meV.", "Each mass is that of one parabolic band with as many holes and the same conductivity or Seebeck coefficient. Those are of the holes alone, and count the undoped crystal's own among them.", "While one sign of carrier conducts, the coefficient depends on how the relaxation time changes with energy, and not on its length. The second set of values has scattering in proportion to the density of states, which in doped crystals missed measurements by more, nearly always falling short, and sometimes had the wrong sign.", "The highest power factor is sought among the dopings of 10¹⁷ to 10²¹ per cm³ that give the coefficient the carriers' own sign, and leave the Fermi level within 0.5 eV of the gap.", "Doping only moves the Fermi level in the static crystal's bands, which is crude at 10²¹ per cm³. Phonon drag and polarons are left out, and whether the crystal can be so doped or so heated isn't calculated."], "caution": "Some of these results are doubtful; see the notes after them.", "values": {"net_doping_per_cm3": [1e+18, 1e+19, 1e+20, 1e+21], "seebeck_coefficient_microvolt_per_K": {"300 K": [484, 290, 123, 31], "600 K": [582, 385, 198, 63], "900 K": [472, 438, 248, 92]}, "seebeck_coefficient_with_scattering_by_density_of_states_microvolt_per_K": {"300 K": [409, 223, 84, 14], "600 K": [519, 324, 147, 30], "900 K": [364, 377, 192, 48]}, "conductivity_over_relaxation_time_1e18_per_ohm_m_s": {"300 K": [0.061, 0.61, 6.2, 56], "600 K": [0.061, 0.61, 6.1, 55], "900 K": [0.073, 0.6, 5.9, 54]}, "undoped_seebeck_coefficient_microvolt_per_K": {"600 K": -235, "900 K": -161}, "undoped_seebeck_coefficient_with_scattering_by_density_of_states_microvolt_per_K": {"600 K": -362, "900 K": -264}, "undoped_conductivity_over_relaxation_time_1e18_per_ohm_m_s": {"600 K": 0.0013, "900 K": 0.047}, "undoped_carriers_of_each_sign_per_cm3": {"600 K": 8100000000000000.0, "900 K": 2.9e+17}, "fermi_level_below_the_valence_band_top_eV": {"300 K": [-0.07, -0.01, 0.08, 0.35], "600 K": [-0.21, -0.09, 0.05, 0.34], "900 K": [-0.36, -0.19, 0.01, 0.33]}, "conductivity_mass_in_electron_masses": {"300 K": [0.46, 0.46, 0.45, 0.5], "600 K": [0.46, 0.46, 0.46, 0.51], "900 K": [0.47, 0.47, 0.48, 0.52]}, "seebeck_mass_in_electron_masses": {"300 K": [0.93, 0.94, 1.0, 1.0], "600 K": [0.99, 1.0, 1.0, 1.1], "900 K": [1.0, 1.0, 1.0, 1.1]}, "highest_power_factor_over_relaxation_time_1e10_W_per_m_K2_s": {"300 K": 9.4, "600 K": 27, "900 K": 48}, "doping_at_that_power_factor_per_cm3": {"300 K": 1e+20, "600 K": 3e+20, "900 K": 5e+20}, "seebeck_coefficient_at_that_power_factor_microvolt_per_K": {"300 K": 121, "600 K": 128, "900 K": 133}, "gap_of_these_bands_eV": 0.91}, "structure": {"cell": {"a": 4.498}, "sites": [["Sc", "4a", 0, 0, 0], ["N", "4b", 0.5, 0.5, 0.5]], "relaxed_in": "r²SCAN", "starting_structure": "a measured one from the Crystallography Open Database"}, "ground_state": {"method": "r²SCAN", "program": "dft", "energy_above_hull_meV_per_atom": 0, "magnetic_order": "none"}, "notes_on_the_results": {"notes": ["The bands are r²SCAN's, corrected by a fit to HSE06's own levels at 68 k-points. Near the edges the fit misses a point that is left out of it by about 1 meV, on average.", "The bands have a gap of 0.91 eV, against a gap of 0.32 eV in r²SCAN with spin–orbit coupling.", "Within 0.3 eV of their top, the valence bands have maxima at Γ (one valley, shared by 2 bands) and at Γ (one valley, 0.04 eV lower).", "The undoped crystal's own electrons and holes change the coefficient by 10 μV/K or more up to 10¹⁸ per cm³ at 900 K, and the second set's often at heavier doping and lower temperature too. Those values hang on the gap, and on giving electrons and holes the same relaxation time.", "The undoped values hang on the gap, and the coefficient above all on the assumption that electrons and holes have the same relaxation time. At 600 K they hold only for a perfect crystal, since a real one's defects can outnumber so few carriers. At 300 K the gap is too wide for the sums to give them.", "The remaining notes are on the crystal's structure and ground state.", "In r²SCAN, a gap as narrow as this crystal's is often half the real one, or less."]}, "run_times": {"this_property": ["r²SCAN+SOC single point with band energies, 6 runs (2 atoms, 9×9×9 k-mesh): from 2 s (bands at 11 k-points) to 6 s (bands at 72 k-points) on 4 vCPUs, summing to 20 s.", "Gaussian-process model of a hybrid's correction to the bands, 3 runs: 1 s each on 4 vCPUs (AMD EPYC), summing to 3 s.", "HSE06+SOC single point with band energies, 2 runs (2 atoms, 7×7×7 k-mesh, light settings): 71 s (bands at 20 k-points) and 1.8 min (bands at 28 k-points) on 16 vCPUs.", "BoltzTraP2, band interpolation and Boltzmann transport (2 atoms, 4 bands, 179 irreducible k-points): 30 s on 4 vCPUs (AMD EPYC).", "BoltzTraP2, band interpolation and search for valleys (2 atoms, 4 bands, 179 irreducible k-points): 32 s on 4 vCPUs (AMD EPYC).", "Together these used 53 vCPU-minutes."]}}